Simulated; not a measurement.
{"property": "binding energies and charge levels of a defect pair", "host": "diamond", "formula": "C", "space_group": "Fd-3m", "defect": "Al on a site of C next to N on a site of C", "symbol": "Al_C–N_C", "method": "The defects' values and the gaps are calculated by DFT, and not measured. The main ones are the hybrid HSE06's, with r²SCAN's beside them where those were obtained. The program is the DFT code, a plane-wave PAW code, at 420 eV, with one mean-value k-point in each supercell. In every functional the cell is held at r²SCAN's lattice, and the host's sites and the distances between them are r²SCAN's. At each charge r²SCAN relaxed many starts in the small cell (sites, bonds made or broken, spins and random moves), and the best of those in the main cell. HSE06 then relaxed the best few at the charges that might be stable, with further starts where a carrier might settle on one atom. In the main cell the lowest states' energies add r²SCAN's change from that k-point to a 2×2×2 mesh. Charged cells have Kumagai and Oba's correction (Phys. Rev. B 89, 195205), by our own code, with the static permittivity. Band edges are the perfect crystal's in the same functional, a hybrid's from a coarse mesh plus r²SCAN's change to a fine one, and they aren't shifted to the measured gap. As a check of the size, r²SCAN's lowest structures were relaxed again in the large cell. There is no spin–orbit coupling, dispersion term or vibrational energy. Each run's spin is collinear and fixed. Open shells with no net spin were tried only on dangling bonds in a covalent crystal, or where some moments had turned over by themselves. Holes on separate anions were mostly tried only with parallel spins, so their net spin is undecided.", "known_error": "Against 60 measured levels of pairs, most of them in Si and none a deep one in an oxide, this method's HSE06 missed by 0.09 eV on average and by at most 0.42, so close levels or spins may be in the wrong order, and 14 of the 60 came out metastable or at or beyond a band's edge. Against 18 measured binding energies HSE06 missed by 0.21 eV on average and by at most 0.74, nearly always binding too strongly. Other functionals' values weren't checked against measurements. Levels in wide-gap oxides and nitrides are probably less sure, since they move with the share of exact exchange. The large cell moved about 95% of r²SCAN's levels and bindings by 0.09 eV or less, though it tends to move a layered host's further. Searching 61 defects again, with three times the random moves, found a lower state in HSE06 for 5 of them, by 0.2 to 0.5 eV, and at 7 of 183 stable charges.", "definitions": "The two parts are nearest neighbours of their kinds of site, and an interstitial lies beside its partner or on an atom beside it. A binding energy is the separate parts' energy less the pair's, so it's positive where they attract. At a fixed charge the parts share it in the cheapest way that their counted states allow, which may leave a hole (h⁺) or an electron (e⁻) to the crystal. At a given Fermi level each has its own stable charge, and electrons come and go at that level. A neutral defect is the lowest of its neutral state and its charged ones with their carriers given to the crystal, at the band's edge or self-trapped. Each charge has the lowest sites, shape and spin that were found for it, so a level may join states on unlike sites. Levels are thermodynamic. Stable charges, structures and unlabelled values are HSE06's. A level at or just beyond an edge is of a localised state, and may lie inside the real gap, above all where HSE06's is too narrow. Another functional's values are for the same charges, from its own valence band, and may lie outside its own gap. They're left out where no such state was obtained in it, or its lowest isn't counted. A state isn't counted if a carrier has over 30% of its weight spread on the far half of the atoms, so shallow, hydrogen-like levels are missing, and such a donor or acceptor shows as charged across the gap. Nor is one in which the host breaks down at an extreme charge, by joining its anions with more holes than the parts bring or by further atoms leaving their sites, though most that have a milder charge's shape do count, as do most pairs with v_O at +2. Such states weren't searched in full. A state's energy is its cell's less the perfect cell's, with its electrons exchanged at the valence band's top and no reservoir for its atoms. Its nearest atoms are in Å from its middle. An atom's moment is the spin in its share of the cell, which can be a neighbour's dangling bond's. A small v is a vacancy.", "notes_with_values_in_HSE06_unless_they_name_another_method": [], "band_gap_eV": {"HSE06": 5.3, "r2SCAN": 4.36}, "binding_energies": {"at_fixed_charge": [{"reaction": "Al_C(0) + N_C(+1) → Al_C–N_C(+1)", "binding_eV": {"HSE06": 2.28, "r2SCAN": 2.34, "r2SCAN_in_the_large_cell": 2.38}}, {"reaction": "Al_C(-1) + N_C(+1) → Al_C–N_C(0)", "binding_eV": {"HSE06": 3.13, "r2SCAN": 3.09, "r2SCAN_in_the_large_cell": 3.09}}, {"reaction": "Al_C(-1) + N_C(0) → Al_C–N_C(-1)", "binding_eV": {"HSE06": 1.87, "r2SCAN": 1.9, "r2SCAN_in_the_large_cell": 1.9}}, {"reaction": "Al_C(-1) + N_C(-1) → Al_C–N_C(-2)", "binding_eV": {"HSE06": 1.31, "r2SCAN": 1.33, "r2SCAN_in_the_large_cell": 1.33}}], "by_fermi_level_in_HSE06": [{"fermi_level": "the valence band's top", "reaction": "Al_C(+1) + N_C(+1) + e⁻ → Al_C–N_C(+1)", "binding_eV": {"HSE06": 2.2}}, {"fermi_level": "mid-gap", "reaction": "Al_C(-1) + N_C(+1) → Al_C–N_C(0)", "binding_eV": {"HSE06": 3.13}}, {"fermi_level": "the conduction band's bottom", "reaction": "Al_C(-1) + N_C(-1) → Al_C–N_C(-2)", "binding_eV": {"HSE06": 1.31}}], "between_neutral_defects_in_HSE06": {"binding_eV": {"HSE06": 5.69}, "with_their_carriers_in_the_crystal": []}, "further_apart_in_r2SCAN": {"charge": 0, "about": "Some pairings beyond nearest neighbours, on the nearest pair's kinds of site, each relaxed once at its spin, with no search. A negative energy means that it's bound more strongly.", "pairings": [{"sites_apart_Å": 2.52, "energy_above_the_nearest_pair_eV": {"r2SCAN": 2.25}}, {"sites_apart_Å": 2.95, "energy_above_the_nearest_pair_eV": {"r2SCAN": 2.31}}, {"sites_apart_Å": 3.56, "energy_above_the_nearest_pair_eV": {"r2SCAN": 2.44}}]}}, "stable_charges_in_HSE06": [1, 0, -1, -2], "charge_transition_levels": [{"transition": "(+1/0)", "above_valence_band_eV": {"HSE06": 0.03, "r2SCAN": -0.17, "r2SCAN_in_the_large_cell": -0.11}, "below_conduction_band_in_HSE06_eV": 5.27}, {"transition": "(0/-1)", "above_valence_band_eV": {"HSE06": 4.7, "r2SCAN": 3.99, "r2SCAN_in_the_large_cell": 3.98}, "below_conduction_band_in_HSE06_eV": 0.61}, {"transition": "(-1/-2)", "above_valence_band_eV": {"HSE06": 5.16, "r2SCAN": 4.61, "r2SCAN_in_the_large_cell": 4.58}, "below_conduction_band_in_HSE06_eV": 0.15}], "parts_alone": {"Al_C": {"stable_charges_in_HSE06": [1, 0, -1], "charge_transition_levels": [{"transition": "(+1/0)", "above_valence_band_eV": {"HSE06": 0.09, "r2SCAN": -0.12, "r2SCAN_in_the_large_cell": -0.05}, "below_conduction_band_in_HSE06_eV": 5.22}, {"transition": "(0/-1)", "above_valence_band_eV": {"HSE06": 0.88, "r2SCAN": 0.57, "r2SCAN_in_the_large_cell": 0.6}, "below_conduction_band_in_HSE06_eV": 4.43}]}, "N_C": {"stable_charges_in_HSE06": [1, 0, -1], "charge_transition_levels": [{"transition": "(+1/0)", "above_valence_band_eV": {"HSE06": 3.44, "r2SCAN": 2.8, "r2SCAN_in_the_large_cell": 2.79}, "below_conduction_band_in_HSE06_eV": 1.87}, {"transition": "(0/-1)", "above_valence_band_eV": {"HSE06": 4.59, "r2SCAN": 4.04, "r2SCAN_in_the_large_cell": 4.01}, "below_conduction_band_in_HSE06_eV": 0.71}]}}, "states": [{"method": "HSE06, with r²SCAN's change to the finer mesh in its energy", "charge": 2, "stable_for_fermi_levels_eV": null, "net_spin_μB": 2, "structure": "One Al lies on a 4-fold site of C, with 1 N at 1.74 Å and 3 C at 1.81 to 1.82 Å. One N lies on a 4-fold site of C, with 3 C at 1.51 Å and 1 Al at 1.74 Å. Those two atoms are 1.74 Å apart. Its largest moments, in μB, are 0.29 on C, 0.24 on C, 0.24 on C and 0.14 on Al.", "energy_eV": {"HSE06": -412.733}, "of_which_Kumagai_Oba_correction_eV": 1.205}, {"method": "HSE06, with r²SCAN's change to the finer mesh in its energy", "charge": 1, "stable_for_fermi_levels_eV": [0.0, 0.03], "net_spin_μB": 1, "structure": "One N lies on a 4-fold site of C, with 3 C at 1.50 to 1.51 Å and 1 Al at 1.76 Å. One Al lies on a 4-fold site of C, with 1 N at 1.76 Å and 3 C at 1.76 to 1.80 Å. Those two atoms are 1.76 Å apart. Its largest moments, in μB, are 0.21 on C and 0.20 on C.", "energy_eV": {"HSE06": -413.379}, "of_which_Kumagai_Oba_correction_eV": 0.335, "nearest_atoms": ["N 0.51 0.50 -0.51", "Al -0.51 -0.50 0.51", "C 1.31 -0.50 -1.31", "C -0.49 1.30 -1.31", "C 1.31 1.30 0.49", "C -1.53 0.51 1.53", "C 0.52 -1.57 1.53", "C -1.53 -1.57 -0.52"]}, {"method": "HSE06, with r²SCAN's change to the finer mesh in its energy", "charge": 0, "stable_for_fermi_levels_eV": [0.03, 4.7], "net_spin_μB": 0, "structure": "One Al lies on a 4-fold site of C, with 1 N at 1.77 Å and 3 C at 1.77 Å. One N lies on a 4-fold site of C, with 3 C at 1.50 Å and 1 Al at 1.77 Å. Those two atoms are 1.77 Å apart.", "energy_eV": {"HSE06": -413.348}, "of_which_Kumagai_Oba_correction_eV": 0, "nearest_atoms": ["Al -0.51 0.51 -0.51", "N 0.51 -0.51 0.51", "C -0.49 -1.31 1.31", "C 1.31 0.49 1.31", "C 1.31 -1.31 -0.49", "C 0.52 1.53 -1.53", "C -1.53 -0.52 -1.53", "C -1.53 1.53 0.52"]}, {"method": "HSE06, with r²SCAN's change to the finer mesh in its energy", "charge": -1, "stable_for_fermi_levels_eV": [4.7, 5.16], "net_spin_μB": 1, "structure": "One N lies 0.34 Å from a 4-fold site of C, with 2 C at 1.41 Å and 1 Al at 1.71 Å. One Al lies on a 4-fold site of C, with 1 N at 1.71 Å and 3 C at 1.78 to 1.80 Å. Those two atoms are 1.71 Å apart. Its largest moments, in μB, are 0.53 on C and 0.22 on N.", "energy_eV": {"HSE06": -408.65}, "of_which_Kumagai_Oba_correction_eV": 0.25, "nearest_atoms": ["N 0.43 -0.43 -0.60", "Al -0.43 0.43 0.60", "C 1.30 0.48 -1.26", "C -0.48 -1.30 -1.26", "C 0.55 1.48 1.64", "C -1.48 -0.55 1.64", "C -1.49 1.49 -0.39", "C 1.43 -1.43 0.80"]}, {"method": "HSE06, with r²SCAN's change to the finer mesh in its energy", "charge": -2, "stable_for_fermi_levels_eV": [5.16, 5.3], "net_spin_μB": 0, "structure": "One N lies 0.54 Å from a 4-fold site of C, with 2 C at 1.36 Å and 1 Al at 1.67 Å. One Al lies on a 4-fold site of C, with 1 N at 1.67 Å and 3 C at 1.79 to 1.89 Å. Those two atoms are 1.67 Å apart.", "energy_eV": {"HSE06": -403.493}, "of_which_Kumagai_Oba_correction_eV": 1.105, "nearest_atoms": ["N 0.32 -0.32 -0.70", "Al -0.32 0.32 0.70", "C 1.25 0.52 -1.22", "C -0.52 -1.25 -1.22", "C -1.51 -0.52 1.74", "C 0.52 1.51 1.74", "C -1.48 1.48 -0.25"]}], "search": {"charges_tried": [-4, -3, -2, -1, 0, 1, 2, 3, 4], "r2SCAN_relaxations_in_the_small_cell": 343, "r2SCAN_relaxations_in_the_main_cell": 20, "HSE06_relaxations": 10}, "host_crystal": {"lattice": "relaxed in r²SCAN", "primitive_cell_Å": ["0.0000 1.7800 -1.7800", "-1.7800 -1.7800 0.0000", "0.0000 1.7800 1.7800"], "atoms_Å": ["C -1.3350 0.4450 -1.3350", "C -0.4450 1.3350 1.3350"], "static_permittivity_in_r2SCAN_xx_yy_zz": [5.8, 5.8, 5.8], "supercells": {"small": {"atoms": 96, "nearest_image_Å": 8.7}, "main": {"atoms": 216, "nearest_image_Å": 10.7, "matrix": [[-3, 0, 3], [-3, 0, -3], [-3, -6, -3]], "k_point": [0.23, -0.23, -0.25]}, "large": {"atoms": 512, "nearest_image_Å": 14.2}}}, "run_times": ["search of many r²SCAN relaxations, four at a time, in the small cell, 13 runs (96 atoms): 226 to 927 s each on 16 vCPUs (AMD EPYC, Intel Xeon).", "r²SCAN relaxation, in the main cell, 24 runs: 29 to 183 s each on 8 vCPUs (AMD EPYC, Intel Xeon).", "HSE06 band edges, in the primitive cell (2 atoms): 8 s on 32 vCPUs (AMD EPYC).", "r²SCAN band edges, in the primitive cell, 2 runs (2 atoms): 6 to 27 s each on 32 vCPUs (AMD EPYC).", "HSE06 relaxation, in the main cell, 11 runs: 4 to 14 s each on one H100.", "r²SCAN single point, in the main cell on 2×2×2 k-points, 17 runs: 35 to 98 s each on 16 vCPUs (AMD EPYC).", "r²SCAN single point, in the main cell, 6 runs: 25 to 48 s each on 8 vCPUs (AMD EPYC).", "r²SCAN relaxation, in the large cell: 44 s on 32 vCPUs (AMD EPYC).", "r²SCAN relaxation, in the large cell, 4 runs: 5 to 8 s each on one H100."]}